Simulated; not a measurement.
{"formula": "La4Ga3", "space_group": "R-3", "property": "relaxed structure and formation energy", "method": {"name": "r²SCAN", "program": "dft", "known_error": "On alloys and other crystals with few anions or none in our tests, it missed measured formation enthalpies by 0.05 eV per atom and volumes by 1.5% on average. Its competing phases and elements may have used any of our builds. Put on one zero, their energies agreed within 0.13 meV per atom in nine of ten, but about one magnetic run in fifty ended in another state."}, "notes": ["The hull is built from a list of measured and predicted phases of these elements, in the same method. Most of those were relaxed by a learned potential and then loosely by DFT, which in a few left the potential's cell as it was.", "The states at the Fermi level are averaged over about 0.1 eV.", "A label such as La1 counts that element's sites, in the structure's order.", "The formation energy is relative to double hcp La and α-Ga.", "Our list of phases has no other structure of this formula, so none was compared."], "structure": {"cell": {"a": 14.131, "c": 6.791}, "sites": [["La", "3a", 0, 0, 0], ["La", "3b", 0, 0, 0.5], ["La", "18f", 0.0635, 0.2688, 0.1791], ["Ga", "18f", 0.0514, 0.2184, 0.7184]], "relaxed_in": "r²SCAN", "before_relaxation": {"source": "a guess, made by putting other elements into a known structure and scaling its cell", "space_group": "R-3", "cell": {"a": 14.166, "c": 6.586}, "sites": [["La", "3a", 0, 0, 0], ["La", "3b", 0, 0, 0.5], ["La", "18f", 0.0632, 0.2564, 0.2155], ["Ga", "18f", 0.0595, 0.235, 0.7262]]}}, "values": {"formation_energy_eV_per_atom": -0.53, "energy_above_hull_meV_per_atom": 84, "cohesive_energy_eV_per_atom": 3.99, "band_gap_eV": 0.0, "states_at_fermi_level_per_eV_per_atom": 0.98, "unenhanced_sommerfeld_coefficient_mJ_per_K2_per_mol_of_atoms": 2.31, "density_g_per_cm3": 6.49, "volume_Å3_per_atom": 27.96, "magnetic_order": "none", "dimensions_of_bonding": 3, "is_polar": false, "nearest_neighbours_Å": {"La–Ga": 3.16}, "neighbours": {"La1": "6 Ga at 3.39 Å and 8 La (2 at 3.40 and 6 at 3.65 Å)", "La2": "6 Ga at 3.16 Å and 2 La at 3.40 Å", "La3": "7 Ga at 3.19 to 3.72 Å and 4 La (1 at 3.30, 2 at 3.53 and 1 at 3.65 Å)", "Ga": "9 La at 3.16 to 3.72 Å and 1 Ga at 3.61 Å"}, "lowest_mixture_of_other_formulas": [{"formula": "La5Ga3", "space_group": "P4/ncc", "share_of_atoms": 0.571, "formation_energy_eV_per_atom": -0.557, "structure_is_from": "the Materials Project"}, {"formula": "LaGa", "space_group": "Cmcm", "share_of_atoms": 0.429, "formation_energy_eV_per_atom": -0.69, "structure_is_from": "the Materials Project"}], "energy_above_that_mixture_meV_per_atom": 84}, "notes_on_the_results": {"notes": ["DFT reaches this structure both by itself and after a learned potential has taken the relaxation's first steps. No distortion of lower symmetry was looked for, except any that an order of spins or orbitals brings, so the crystal may be unstable against one.", "No lower state came from starting with parallel or opposed spins. The first, coarse run had moments, which died in the relaxation."]}, "run_times": {"relaxation_and_ground_state": ["The learned potential PET-MAD, first guess at the structure, which DFT may not use (14 atoms): 10 s on 4 vCPUs (AMD EPYC).", "r²SCAN single point, 3 runs (14 atoms): from 15 s (112 k-points, light settings) to 51 s (28 k-points, spin-polarised) on 4 vCPUs (AMD EPYC), summing to 98 s.", "r²SCAN single point, 8 runs (14 atoms): from 9 s to 51 s (both of those: 112 k-points, spin-polarised, light settings) on 16 vCPUs (AMD EPYC), summing to 2.3 min.", "r²SCAN relaxation, 3 runs (14 atoms): from 13 s (54 k-points, 7 steps) to 37 s (112 k-points, spin-polarised, 6 steps) on 16 vCPUs (AMD EPYC), summing to 83 s.", "r²SCAN single point with band energies (14 atoms, 135 k-points, bands at 112 k-points): 22 s on 16 vCPUs (AMD EPYC).", "Together these used 71 vCPU-minutes."]}}